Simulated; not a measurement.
{"formula": "BOF", "space_group": "Cm", "property": "electric field gradients and quadrupole couplings", "method": {"name": "r²SCAN+rVV10", "program": "dft", "known_error": "In our tests on 74 crystals, 83 quadrupole couplings of various elements lay typically 10% from the measured ones, and within 25% four times in five, though small ones can be far off."}, "notes": ["The gradients are for atoms at rest. Vzz is the tensor's principal value of largest size. A coupling is the size of eQVzz/h, for the isotope's tabulated quadrupole moment Q (Stone, IAEA, INDC(NDS)-0833, 2021).", "The remaining notes are on the crystal's structure and ground state.", "The gap in r²SCAN+rVV10 is typically 20 to 30% too narrow, by our tests."], "caution": "Some of these results are doubtful; see the notes after them.", "values": {"sites": {"B": {"Vzz_1e21_V_per_m2": 2.63, "asymmetry": 0.39, "Vzz_axis": "at 90° to its shortest bond (to F)", "isotope": "11B", "quadrupole_coupling_size_MHz": 2.58, "highest_NQR_line_MHz": 1.32}, "O": {"Vzz_1e21_V_per_m2": 9.21, "asymmetry": 0.51, "isotope": "17O", "quadrupole_coupling_size_MHz": 5.7, "highest_NQR_line_MHz": 1.63}, "F": {"Vzz_1e21_V_per_m2": 14.2, "asymmetry": 0.82}}}, "structure": {"cell": {"a": 7.909, "b": 2.399, "c": 3.489, "beta": 95.72}, "sites": [["B", "2a", 0, 0, 0], ["O", "2a", 0.435, 0, 0.8631], ["F", "2a", 0.1293, 0, 0.2742]], "relaxed_in": "r²SCAN+rVV10", "starting_structure": "a calculated one from the Alexandria database"}, "ground_state": {"method": "r²SCAN+rVV10", "program": "dft", "energy_above_hull_meV_per_atom": 81, "magnetic_order": "none"}, "notes_on_the_results": {"notes": ["By Löwdin's projections, B's p orbital along the axis of Vzz holds 0.46 electrons, and the two across it 0.58 each on average. These counts move charge from anions to cations, so they compare only between sites with like neighbours, and to about 0.03 electron. In our tests an imbalance of under 0.2 electron followed the gradient poorly.", "Where the asymmetry is near 1, Vzz's sign and axis say little.", "The remaining notes are on the crystal's structure and ground state.", "The crystal lies 81 meV per atom above another structure of this formula, one from our own calculations in space group Pbca, whose strongest bonds, judged by their lengths, form layers."]}, "run_times": {"this_property": ["r²SCAN+rVV10 single point with electric field gradients (3 atoms, 1,200 k-points): 6 s on 4 vCPUs (AMD EPYC).", "r²SCAN+rVV10 single point (3 atoms, 1,200 k-points): 9 s on 4 vCPUs (AMD EPYC).", "Together these used 60 vCPU-seconds."]}}